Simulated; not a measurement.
{"formula": "KCd2Zn2P3", "space_group": "R-3m", "property": "Bader charges", "method": {"name": "r²SCAN, with Bader's analysis of the density", "program": "our DFT code", "known_error": "In our tests on over 100 crystals, our DFT code's and VASP's mean charges of an element differed by 0.01 e in the median, and by about 0.3 e at most, in perchlorates, where our DFT code's match a calculation with all the electrons."}, "notes": ["Sites are numbered by element in the order of the structure's list, and are given only where an element's atoms differ by 0.05 e or more.", "A Bader charge is not an oxidation state: in a salt it's usually smaller, and in an alloy it also counts how the atoms share the space.", "Our own script averages the atoms' charges, and gives any maximum of the density on a bond between two like atoms of a non-metal or metalloid to those atoms.", "Electrons between the atoms, as in an electride, count as an atom's unless the density has a maximum there."], "caution": "The crystal's structure or ground state is in some doubt; see the notes after the results.", "values": {"mean_charges_e": {"K": 0.79, "Cd": 0.57, "Zn": 0.65, "P": -1.08}, "charges_of_unlike_sites_e": {"P1": -1.16, "P2": -1.04}, "mean_basin_volumes_Å3": {"K": 21.1, "Cd": 21.1, "Zn": 15.5, "P": 28.4}}, "structure": {"cell": {"a": 4.295, "c": 33.701}, "sites": [["K", "3a", 0, 0, 0], ["Cd", "6c", 0, 0, 0.4144], ["Zn", "6c", 0, 0, 0.1963], ["P", "3b", 0, 0, 0.5], ["P", "6c", 0, 0, 0.2666]], "relaxed_in": "r²SCAN", "starting_structure": "a calculated one from the Open Quantum Materials Database"}, "ground_state": {"method": "r²SCAN", "program": "our DFT code", "energy_above_hull_meV_per_atom": 67, "magnetic_order": "none"}, "notes_on_the_results": {"notes": ["The remaining notes are on the crystal's structure and ground state.", "The crystal lies 67 meV per atom above another structure of this formula, one from our own calculations in space group R-3m too but with its atoms arranged differently.", "The ground state's bands, in r²SCAN, touch or overlap only slightly, and that functional can close a real gap."]}, "run_times": {"this_property": ["Our DFT code, r²SCAN single point with Bader charges (8 atoms, 675 k-points): 30 s on 4 vCPUs (Intel Xeon)."]}}